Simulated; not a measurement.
{"material": "amorphous SiO₂/largely crystalline HfO₂ with an oxide layer of 50% Ga and 50% Ta", "family": "dipole layers between amorphous silica and largely crystalline hafnia", "design": {"dopant": "Ta", "codopant": "Ga", "share": 50}, "added_cations_1e14_per_cm2": {"Ga": 3.63, "Ta": 3.63}, "method": "Learned potentials made this structure. NEP89 quenched the two films, and PET-MAD relaxed them, and then, with every mass set to 25 u, melted the middle of the stack at 5000 K, held it at 3200 K for 4.5 ps, cooled it to 1400 K in 9 ps and then to 100 K, and relaxed it. r²SCAN at 500 eV (PAW, Γ point, dipole correction) then relaxed it for up to 12 steps, towards 0.12 eV/Å. Atoms tagged 0 stayed where the potentials put them, and those tagged 2 moved as one body. The undoped stacks' and crystalline oxides' values were calculated beforehand in the DFT code, with the same PAW files. A threshold shift is the vacuum step of a blank, which is the same stack with a layer of HfO₂, less this stack's.", "check_against_measurements": "This method missed its check: for six elements, differences between mean shifts were 0.32 V off, where 0.25 was allowed and predicting no change gives 0.44. That supports a large change's direction, and not its size. The other quantities are unchecked. No measured shift was compared for Ga.", "limits": "There is no silicon channel, gate metal or fixed charge, and the layer was put at the interface by hand. The potentials have no explicit long-range electrostatics. PET-MAD's energies favour large dipoles more than r²SCAN's do, so it probably exaggerates differences between layers. The slab's free faces can set its gap. The melt's height is fixed by an assumed volume for each oxide, which the added thickness mostly repeats.", "note": "This is one small glass. Its step scatters from glass to glass by 0.6 to 1.2 V, depending on the layer, so only the mean of many is a prediction. A state's shares are as the DFT code divides it among the atoms, and another division would give other shares.", "zero_of_the_shifts": "The blank only adds HfO₂ to HfO₂, which should shift nothing, yet its vacuum step lies 0.26 ± 0.05 V from that of the stack with no layer, for an unknown cause. So the zero of these shifts is unsure by about that much, and those from the blank were mostly more negative than the measured ones.", "threshold_shift_of_all_cells_V": {"mean": 0.022, "standard_error": 0.058, "cells": 127, "mean_from_the_stack_with_no_layer": 0.29}, "r2SCAN": {"vacuum_step_hafnia_less_silica_eV": -2.825, "slab_gap_eV": 3.433, "highest_filled_state_shares": {"Si": 0.03, "O": 0.96, "Hf": 0.0, "Ga": 0.01, "Ta": 0.0}, "lowest_empty_state_shares": {"Si": 0.01, "O": 0.39, "Hf": 0.32, "Ga": 0.01, "Ta": 0.27}, "threshold_shift_V": 0.908, "largest_force_left_eV_per_angstrom": 0.096, "dopants": {"Ga": {"effective_coordination_number": 3.65, "oxygen_bond_angstrom": 1.836, "share_of_its_oxygens_on_Si": 0.8, "share_of_its_oxygens_on_Hf": 0.13}, "Ta": {"effective_coordination_number": 5.01, "oxygen_bond_angstrom": 1.94, "share_of_its_oxygens_on_Si": 0.26, "share_of_its_oxygens_on_Hf": 0.53}}, "Si_O_Si_bridges": 41, "oxygens_on_one_Si": 15, "O_O_bonds": 0}, "structure_from_the_learned_potentials": {"cell_angstrom": [10.5, 10.5, 29.0], "elements": "Si Si O O Si O Si O O O O O Si O O O Si O O O O Si O O Si O O O O O Si O O O O O O Si O O Si O O O Si O O O O O O Si O Si O O O Si O Si Si O Si Si Si Si Si O Si O Si O O O O Hf O Hf O O Hf O O Hf Hf Hf O Hf Hf O Hf O O O O O O O O Hf Hf O O O Hf Hf O Hf O O O O O Hf O O Hf Hf O O O Hf O O O O O Hf O O O Hf Hf O O O O Hf Hf Hf O O O O O Ga O O Ta O O Ga O Ta O Ga O O O O Ta Ga O O O O Ta O", "tags": "111011001010100101001111001110011000111011100111001000000111101000000110222122221111121121111222212122212212221121122211112111211122212211212121111111111111111111111111", "positions_angstrom": [[0.499, 8.771, 13.041], [1.004, 4.899, 11.42], [9.3, 7.86, 9.914], [8.092, 8.083, 7.717], [0.247, 2.837, 9.084], [9.577, 8.1, 12.593], [3.524, 4.917, 7.742], [3.116, 3.634, 6.798], [2.465, 0.001, 10.517], [4.098, 6.416, 5.25], [4.588, 3.318, 11.585], [0.769, 2.7, 5.821], [2.003, 0.474, 11.99], [2.774, 8.664, 6.22], [2.64, 6.227, 7.383], [7.617, 1.37, 9.634], [5.498, 5.743, 5.883], [0.72, 4.067, 10.048], [1.29, 6.825, 5.295], [4.812, 10.078, 5.814], [3.193, 7.995, 9.96], [4.843, 3.659, 10.047], [0.085, 6.189, 11.234], [1.913, 2.075, 12.038], [6.309, 0.128, 6.009], [5.06, 5.32, 7.389], [3.141, 0.045, 13.086], [3.579, 9.198, 15.048], [3.602, 4.398, 9.27], [6.863, 2.955, 7.452], [2.055, 2.389, 6.777], [5.237, 2.284, 9.24], [4.398, 1.892, 14.113], [10.346, 6.828, 7.636], [1.585, 2.335, 8.336], [8.13, 5.674, 8.73], [0.594, 10.24, 12.338], [5.564, 9.149, 12.09], [4.957, 9.712, 10.7], [6.619, 6.899, 5.826], [8.584, 2.066, 10.71], [10.079, 1.789, 10.123], [7.949, 6.17, 11.35], [3.594, 10.123, 8.249], [2.75, 7.057, 5.989], [8.384, 3.687, 10.621], [6.061, 4.744, 10.055], [4.687, 7.814, 12.613], [6.418, 1.572, 5.249], [9.166, 7.465, 5.395], [7.184, 9.132, 12.06], [3.431, 10.082, 6.643], [10.021, 4.987, 5.884], [7.791, 7.989, 6.109], [2.642, 0.963, 6.279], [6.151, 4.342, 5.275], [6.517, 0.387, 7.594], [4.259, 0.186, 14.377], [2.538, 5.393, 11.596], [3.557, 9.564, 9.797], [0.946, 3.801, 14.345], [9.66, 3.036, 7.804], [7.622, 5.049, 10.184], [9.029, 7.041, 8.556], [10.364, 6.546, 6.025], [6.956, 3.012, 5.819], [6.589, 1.735, 8.479], [8.534, 3.008, 5.422], [9.867, 3.431, 6.23], [0.519, 4.295, 12.883], [9.284, 7.112, 11.349], [7.341, 9.453, 5.556], [5.96, 7.413, 23.745], [8.353, 9.162, 21.737], [3.153, 0.412, 23.692], [3.122, 5.836, 19.623], [5.631, 2.163, 21.934], [9.77, 0.409, 22.223], [5.96, 0.413, 23.745], [3.103, 9.164, 21.735], [1.732, 9.549, 15.928], [0.042, 0.435, 16.485], [9.386, 2.032, 17.979], [3.04, 2.073, 19.623], [10.488, 3.97, 18.227], [7.104, 9.162, 23.322], [3.852, 6.275, 17.719], [8.028, 2.002, 19.618], [4.518, 7.413, 22.218], [5.405, 3.547, 16.089], [3.013, 9.176, 19.609], [10.475, 2.515, 14.716], [8.176, 0.647, 14.789], [5.631, 5.662, 21.933], [3.102, 2.164, 21.736], [0.711, 0.409, 23.748], [3.102, 5.666, 21.736], [2.448, 0.959, 15.721], [8.401, 3.914, 23.697], [8.073, 5.763, 19.57], [1.856, 5.66, 23.323], [5.96, 3.914, 23.746], [0.381, 9.161, 21.935], [3.874, 3.948, 20.01], [7.105, 5.662, 23.323], [1.856, 2.16, 23.323], [7.2, 3.87, 19.312], [7.105, 2.162, 23.323], [0.71, 3.911, 23.751], [3.151, 3.912, 23.691], [6.941, 0.342, 19.757], [1.765, 7.504, 19.76], [8.352, 2.164, 21.738], [5.665, 7.508, 17.68], [1.808, 7.907, 12.743], [3.152, 7.413, 23.694], [9.768, 7.41, 22.223], [4.519, 3.914, 22.219], [4.34, 0.407, 19.993], [9.666, 3.906, 20.008], [6.863, 9.226, 17.808], [0.29, 7.438, 18.424], [0.38, 5.66, 21.936], [4.298, 9.092, 18.039], [1.389, 7.327, 16.644], [9.469, 7.343, 20.114], [0.38, 2.161, 21.938], [5.507, 0.277, 18.041], [1.303, 2.443, 18.624], [4.007, 1.794, 17.886], [0.712, 7.41, 23.748], [1.857, 9.159, 23.322], [9.768, 3.91, 22.224], [6.946, 7.398, 19.548], [8.401, 7.413, 23.698], [8.402, 0.411, 23.695], [4.996, 0.594, 15.954], [8.055, 9.107, 19.564], [4.52, 0.414, 22.22], [0.331, 0.476, 18.594], [5.631, 9.163, 21.932], [9.482, 0.488, 20.105], [8.352, 5.665, 21.738], [4.287, 7.424, 20.107], [9.645, 9.134, 18.316], [4.468, 7.634, 14.497], [8.384, 3.48, 16.24], [5.742, 7.495, 15.754], [9.273, 1.674, 15.829], [9.464, 5.798, 18.067], [5.582, 10.169, 13.457], [2.932, 7.168, 11.544], [1.816, 0.373, 19.974], [3.714, 2.369, 15.972], [8.295, 1.503, 12.178], [3.401, 2.796, 12.775], [1.464, 5.326, 18.468], [0.767, 4.775, 15.668], [6.739, 5.657, 17.708], [2.918, 3.879, 16.834], [6.8, 3.801, 17.218], [7.608, 0.114, 13.074], [2.549, 3.449, 14.357], [1.624, 9.44, 17.975], [3.334, 6.228, 14.875], [0.403, 9.024, 14.635], [2.452, 5.707, 16.38], [6.777, 1.946, 17.846]]}, "structure_after_r2SCAN": {"cell_angstrom": [10.5, 10.5, 29.0], "elements": "Si Si O O Si O Si O O O O O Si O O O Si O O O O Si O O Si O O O O O Si O O O O O O Si O O Si O O O Si O O O O O O Si O Si O O O Si O Si Si O Si Si Si Si Si O Si O Si O O O O Hf O Hf O O Hf O O Hf Hf Hf O Hf Hf O Hf O O O O O O O O Hf Hf O O O Hf Hf O Hf O O O O O Hf O O Hf Hf O O O Hf O O O O O Hf O O O Hf Hf O O O O Hf Hf Hf O O O O O Ga O O Ta O O Ga O Ta O Ga O O O O Ta Ga O O O O Ta O", "tags": "111011001010100101001111001110011000111011100111001000000111101000000110222122221111121121111222212122212212221121122211112111211122212211212121111111111111111111111111", "positions_angstrom": [[0.396, 8.832, 12.916], [0.906, 4.927, 11.345], [9.238, 7.903, 9.898], [8.092, 8.083, 7.717], [0.237, 2.834, 9.058], [9.48, 8.118, 12.545], [3.524, 4.917, 7.742], [3.116, 3.634, 6.798], [2.32, -0.058, 10.418], [4.098, 6.416, 5.25], [4.573, 3.386, 11.561], [0.769, 2.7, 5.821], [1.874, 0.516, 11.848], [2.774, 8.664, 6.22], [2.64, 6.227, 7.383], [7.624, 1.356, 9.622], [5.498, 5.743, 5.883], [0.655, 4.111, 9.976], [1.29, 6.825, 5.295], [4.812, 10.078, 5.814], [3.119, 7.957, 9.884], [4.842, 3.678, 10.012], [0.056, 6.255, 11.144], [1.823, 2.122, 11.846], [6.309, 0.128, 6.009], [5.06, 5.32, 7.389], [2.986, 0.08, 12.961], [3.46, 9.245, 14.886], [3.582, 4.409, 9.272], [6.863, 2.955, 7.452], [2.055, 2.389, 6.777], [5.242, 2.288, 9.248], [4.221, 1.944, 13.928], [10.346, 6.828, 7.636], [1.585, 2.335, 8.336], [8.13, 5.674, 8.73], [0.459, 10.306, 12.227], [5.47, 9.144, 11.976], [4.85, 9.735, 10.624], [6.619, 6.899, 5.826], [8.583, 2.068, 10.686], [10.081, 1.796, 10.117], [7.92, 6.152, 11.343], [3.594, 10.123, 8.249], [2.75, 7.057, 5.989], [8.357, 3.682, 10.617], [6.048, 4.766, 10.019], [4.584, 7.816, 12.482], [6.418, 1.572, 5.249], [9.166, 7.465, 5.395], [7.085, 9.113, 11.95], [3.431, 10.082, 6.643], [10.021, 4.987, 5.884], [7.791, 7.989, 6.109], [2.642, 0.963, 6.279], [6.151, 4.342, 5.275], [6.517, 0.387, 7.594], [4.138, 0.235, 14.189], [2.445, 5.373, 11.614], [3.461, 9.533, 9.745], [0.738, 3.796, 14.217], [9.66, 3.036, 7.804], [7.607, 5.043, 10.162], [9.029, 7.041, 8.556], [10.364, 6.546, 6.025], [6.956, 3.012, 5.819], [6.589, 1.735, 8.479], [8.534, 3.008, 5.422], [9.867, 3.431, 6.23], [0.325, 4.332, 12.773], [9.219, 7.128, 11.306], [7.341, 9.453, 5.556], [5.719, 7.494, 23.471], [8.111, 9.243, 21.464], [2.911, 0.493, 23.418], [2.899, 5.907, 19.361], [5.39, 2.244, 21.66], [9.528, 0.49, 21.949], [5.718, 0.494, 23.471], [2.862, 9.244, 21.461], [1.623, 9.612, 15.751], [-0.122, 0.494, 16.277], [9.198, 2.077, 17.738], [2.824, 2.169, 19.347], [10.273, 4.064, 17.87], [6.863, 9.243, 23.048], [3.653, 6.356, 17.481], [7.825, 2.087, 19.344], [4.277, 7.494, 21.944], [5.256, 3.608, 15.805], [2.807, 9.255, 19.346], [10.275, 2.5, 14.499], [7.962, 0.601, 14.692], [5.39, 5.743, 21.659], [2.861, 2.245, 21.462], [0.469, 0.49, 23.474], [2.861, 5.747, 21.462], [2.285, 1.032, 15.606], [8.159, 3.994, 23.423], [7.878, 5.814, 19.284], [1.615, 5.741, 23.049], [5.718, 3.995, 23.473], [0.14, 9.242, 21.661], [3.658, 4.028, 19.77], [6.864, 5.743, 23.049], [1.614, 2.241, 23.049], [6.943, 3.927, 19.054], [6.864, 2.242, 23.049], [0.469, 3.992, 23.477], [2.91, 3.993, 23.417], [6.735, 0.428, 19.503], [1.559, 7.571, 19.514], [8.111, 2.244, 21.465], [5.47, 7.573, 17.491], [1.712, 7.976, 12.625], [2.911, 7.494, 23.42], [9.527, 7.491, 21.949], [4.278, 3.994, 21.945], [4.124, 0.48, 19.749], [9.42, 4.004, 19.693], [6.662, 9.29, 17.574], [0.09, 7.519, 18.168], [0.139, 5.741, 21.662], [4.09, 9.182, 17.777], [1.225, 7.365, 16.416], [9.259, 7.414, 19.852], [0.138, 2.242, 21.664], [5.326, 0.352, 17.806], [1.089, 2.543, 18.376], [3.874, 1.89, 17.675], [0.471, 7.491, 23.474], [1.616, 9.24, 23.048], [9.527, 3.991, 21.95], [6.747, 7.463, 19.317], [8.16, 7.494, 23.424], [8.16, 0.492, 23.422], [4.844, 0.662, 15.748], [7.849, 9.181, 19.297], [4.278, 0.495, 21.946], [0.133, 0.559, 18.359], [5.389, 9.244, 21.658], [9.267, 0.562, 19.85], [8.111, 5.745, 21.464], [4.078, 7.5, 19.833], [9.44, 9.208, 18.068], [4.314, 7.664, 14.334], [8.277, 3.579, 16.062], [5.583, 7.528, 15.58], [9.075, 1.691, 15.643], [9.265, 5.894, 17.788], [5.463, 10.198, 13.31], [2.817, 7.156, 11.461], [1.616, 0.464, 19.72], [3.554, 2.444, 15.76], [8.269, 1.493, 12.15], [3.256, 2.904, 12.605], [1.252, 5.388, 18.233], [0.55, 4.72, 15.586], [6.566, 5.728, 17.476], [2.798, 3.955, 16.666], [6.63, 3.875, 16.95], [7.515, 0.09, 12.95], [2.35, 3.484, 14.215], [1.41, 9.476, 17.773], [3.174, 6.248, 14.662], [0.283, 9.093, 14.502], [2.28, 5.749, 16.162], [6.636, 2.003, 17.551]]}, "run_times": ["melt and quench of 2 cells with the learned potential PET-MAD, 64 runs (168 atoms): 1,980 to 5,431 s each on 4 vCPUs (AMD EPYC, Intel Xeon).", "r²SCAN relaxation, 128 runs (168 atoms): 87 to 1,129 s each on 16 vCPUs (AMD EPYC, Intel Xeon).", "HSE06 single point, 4 runs (168 atoms): 411 to 964 s each on 16 vCPUs (AMD EPYC, Intel Xeon)."]}